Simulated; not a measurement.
{"film": "amorphous InGaZnO₄", "defect": "one added H", "method": "Plane-wave PAW DFT in VASP 6.6.1, with the potentials In_d, Ga_d_GW, Zn, O and H, at 450 eV, in a periodic amorphous cell of about 72 metal atoms, made self-consistent at the one k-point (¼, ¼, ¼). Each run begins with a rough one in PBEsol, which in a charged cell gives a BRMIX warning, as it starts from neutral atoms. Every run is a single point at a structure that r²SCAN relaxed in our DFT code, in a cell that a learned potential had quenched. A defect's structure is a minimum from a search about one site. It needn't be the lowest there, nor its charge the stable one. The cell has one defect for about 100 O, and a uniform background cancels any charge. Its O are matched to the perfect film's by the least movement, which also names any vacant site, and a distance from the defect is from the nearest of that site and its H. r²SCAN and LAK are meta-GGAs, and HSE06 is a screened hybrid. A quadrupole coupling, as NMR sees it, is C_Q = eQV_zz/h, where V_zz is the largest principal value in size of the electric field gradient at the nucleus, with the atoms at rest and no spin. η is that tensor's asymmetry, from 0 to 1, and near 1 the sign of C_Q means little. Q is 2.85783 for ²H, −25.58 for ¹⁷O, 772 for ¹¹⁵In, 107 for ⁷¹Ga and 122 for ⁶⁷Zn, in mb (Pyykkö, Mol. Phys. 116, 1328, 2018), the last good to 8%. The cores are frozen, so their polarisation is left out. The atoms described are any H, any hydroxyl's O, the nearest metal to any H on metal and, where electrons are trapped, the nearby metal or pair of metals whose spheres gain most s electrons in r²SCAN. Beside an H, those must also match the metals that hold the electrons in our DFT code. If that leaves no O or no metal, the most changed one is added, which is that within 4 Å whose 1s level the defect moves most, up or down. In, Ga and Zn count as bonded to O within 2.65, 2.35 and 2.5 Å, and to H within 2.45, 2.2 and 2.25, and H to O within 1.3.", "film's_making": "The film is modelled by 8 cubic, periodic and stoichiometric cells of 168 atoms, with no surface and no hydrogen of their own. A learned potential cooled each from a melt, at 10 K/ps from 1,900 to 700 K, at no pressure. r²SCAN relaxed the cells to zero pressure, though a cube keeps a shear stress of about 1 GPa, and aged them: it put a vacancy (neutral, and +2) or a proton at each O, or a hydride beside each metal atom, relaxed, undid that and relaxed again, and kept any form that was over 0.04 eV lower with no O–O or metal–metal bond. A wider search can still find lower ones. A sputtered or ALD film isn't made so, and its structure may differ.", "known_errors": "Against PySCF's r²SCAN with all electrons in 11 small molecules, the gradients at In, Ga and Zn were on average 10 to 12% too small with the usual potentials, and 2 to 4% with semicore ones, which free the next s and p shells. With either they were about 4% too small at O, and 3% too large at H. In four cells of amorphous InGaZnO₄, semicore potentials raised In's by 10%, Ga's by 9% and Zn's by 4%. No value here is corrected for that. In five defects' cells with the usual potentials, a cutoff of 600 eV or four k-points moved an element's in r²SCAN by under 1% on average. No larger cell was tried, and no second code has repeated a film.", "lab_check": "Against seven measured couplings of Zn, Ga and O in crystalline oxides and hydroxides, r²SCAN's median miss was 20%, which misses our bar of 15%, LAK's 20% and HSE06's 18%. r²SCAN's were 20 to 26% too small at three Ga, 43% at the one Zn, and up to 17% too large at three O. With semicore potentials, which we tried afterwards, its median miss was 18%. We found none at In or H, or in a film.", "series": "Quadrupole couplings: added H atoms in amorphous InGaZnO₄", "cell": {"name": "cell 8, site 93", "atoms_with_no_defect": "In24 Ga24 Zn24 O96", "side_Å": 12.92, "film's_density_g/cm³": 5.84}, "charge": "−1", "hydrogen_is": "H on metal", "atoms_within_4_Å_of_the_defect_or_described_below,_by_their_numbers_in_this_cell,_xyz_in_Å": "H 168: 0.00 0.00 0.00; Ga 31: -0.59 -0.11 1.65; In 14: 0.68 1.54 -1.03; O 102: 1.28 -0.04 2.11; O 72: -1.36 1.54 -1.43; O 118: -1.63 1.48 1.49; O 146: -0.57 -1.99 1.68; O 81: 2.08 -1.52 -1.09; Ga 44: -2.61 1.20 -0.13; In 0: 2.85 -0.38 0.63; In 4: -1.37 -0.22 -2.62; O 148: -1.80 -1.95 -1.36; Ga 34: -1.12 -2.83 0.19; O 140: -2.97 -0.58 0.66; O 93: 2.67 1.55 -0.29; O 109: 0.66 0.57 -3.00; O 156: 0.65 3.18 0.57; Zn 49: 1.24 -2.05 2.52; O 161: -1.12 -0.08 3.52; O 114: 0.22 -3.75 -0.69; Ga 39: 1.97 -3.26 -0.47; O 138: 2.50 -2.71 1.23; In 7: 1.93 -1.24 -3.19; Ga 29: -3.57 -1.38 -0.94; O 139: -3.51 0.19 -1.86", "about_this_form": ["This form came from a search for H on metal, which usually isn't the lowest at this charge: in r²SCAN a hydroxyl beside a metal–metal bond is often lower."], "nuclei": [{"nucleus": "²H of atom 168", "is": "an H on metal", "neighbours_(and_how_many_O_each_metal_has)": "Ga at 1.76 Å (4 O), In at 1.97 Å (5 O); nearest O at 2.47 and 2.51 Å", "C_Q_MHz": {"r²SCAN": 0.05, "LAK": 0.052, "HSE06": 0.053}, "η": {"r²SCAN": 0.2, "LAK": 0.19, "HSE06": 0.22}}, {"nucleus": "¹⁷O of atom 72", "is": "the most changed O within 4 Å", "neighbours_(and_how_many_O_each_metal_has)": "Ga at 1.84 Å (5 O), In at 2.09 Å (5 O), In at 2.13 Å (6 O)", "from_the_defect_Å": 2.51, "in_the_perfect_film": "Ga at 1.97 Å (5 O), In at 2.06 Å (5 O), Ga at 2.17 Å (5 O), In at 2.22 Å (6 O)", "moved_from_there_Å": 1.52, "in_the_perfect_film_in_r²SCAN": {"C_Q_MHz": 2.01, "η": 0.88}, "C_Q_MHz": {"r²SCAN": 3.07, "LAK": 2.84, "HSE06": 3.24}, "η": {"r²SCAN": 0.81, "LAK": 0.86, "HSE06": 0.78}}, {"nucleus": "⁷¹Ga of atom 31", "is": "the nearest metal to an H on metal", "neighbours": "O at 1.89, 1.90, 1.93 and 1.94 Å; H at 1.76 Å; nearest metal Zn at 2.81 Å", "from_the_defect_Å": 1.76, "in_the_perfect_film": "O at 1.86, 1.91, 1.93, 1.95 and 2.17 Å; nearest metal Ga at 2.76 Å", "moved_from_there_Å": 0.21, "in_the_perfect_film_in_r²SCAN": {"C_Q_MHz": -21.9, "η": 0.3}, "C_Q_MHz": {"r²SCAN": 17.7, "LAK": 17.9, "HSE06": 18.0}, "η": {"r²SCAN": 0.52, "LAK": 0.53, "HSE06": 0.58}}], "other_atoms_within_4_Å": {"columns": "the atom (and its neighbours), its distance from the defect in Å, C_Q in MHz in the perfect film in r²SCAN, the same here in r²SCAN, LAK and HSE06, and η here in r²SCAN", "rows": ["In 14 (5 O and 1 H, was 5 O) 1.97 -225 -223 -222 -237 0.43", "O 102 (In2GaZn) 2.47 -2.94 -3.33 -3.17 -3.48 0.34", "O 118 (In2Ga2) 2.66 2.43 3.27 3.14 3.38 0.38", "O 146 (Ga2Zn) 2.67 4.35 3.89 3.70 4.03 0.58", "O 81 (In2Ga) 2.80 4.78 5.13 4.76 5.41 0.32", "Ga 44 (5 O) 2.88 29.0 17.8 17.9 18.3 0.90", "In 0 (6 O) 2.94 151 135 -134 -142 1.00", "In 4 (6 O) 2.97 -168 -135 -132 -141 0.79", "O 148 (InGa2Zn) 2.98 3.48 3.39 3.20 3.53 0.66", "Ga 34 (4 O) 3.05 23.0 22.4 22.4 23.2 0.19", "O 140 (Ga3) 3.10 3.20 3.68 3.50 3.79 0.37", "O 93 (In3Ga) 3.10 -2.29 -1.73 -1.67 -1.80 0.53", "O 109 (In4) 3.12 -1.82 -2.10 -2.02 -2.18 0.48", "O 156 (In2Ga2) 3.29 1.74 1.61 1.45 1.74 0.80", "Zn 49 (4 O) 3.48 -24.7 -25.6 -25.8 -26.6 0.73", "O 161 (In2Ga) 3.70 2.89 3.35 3.07 3.58 0.33", "O 114 (Ga2Zn) 3.82 4.55 4.65 4.34 4.74 0.55", "Ga 39 (4 O) 3.83 14.7 13.9 13.8 14.3 0.16", "O 138 (InGa2Zn) 3.89 3.24 3.41 3.23 3.45 0.35", "In 7 (6 O) 3.93 98 105 103 109 0.71", "Ga 29 (4 O) 3.94 -27.6 -27.3 -27.5 -28.6 0.58", "O 139 (In2Ga2) 3.98 1.76 2.65 2.44 2.78 0.94"]}, "run_times": ["r²SCAN ground state, with core levels and field gradients, in VASP, 2 runs (168 to 169 atoms): 492 to 818 s each on 16 vCPUs (AMD EPYC).", "LAK ground state, with core levels and field gradients, in VASP (169 atoms): 1,001 s on 16 vCPUs (AMD EPYC).", "HSE06 ground state, with core levels and field gradients, in VASP (169 atoms): 3,211 s on 16 vCPUs (AMD EPYC)."]}